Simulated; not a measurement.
{"formula": "Ca2Fe3B5", "space_group": "C2", "property": "plasma frequency and Fermi velocity", "method": {"name": "r²SCAN", "program": "The DFT code and BoltzTraP2 26.3.1", "known_error": "In our tests on 28 metals, its plasma frequencies missed the measured ones by 13% in the median and were mostly too high, most of all in the magnets Fe and FeSn, at 1.7 and 2.6 times the measured."}, "notes": ["BoltzTraP2 interpolated the bands from 1298 irreducible k-points. The sums over the Fermi surface are at 300 K, without spin–orbit coupling, averaged over magnetic domains. The plasma frequency is Drude's, unscreened. All electrons are taken to have one mean free path λ, which isn't calculated. Correlations that make electrons heavier are left out.", "These are the figures of the magnetic order that is given, and can change much with that order.", "The remaining notes are on the crystal's structure and ground state.", "r²SCAN puts the magnetic metals Cr, Fe and Co too low in energy beside many of their compounds, so one that has been made can seem unstable, most of all where that element is among its competing phases.", "r²SCAN can give a metal moments that are too large, or that the real one lacks, and can choose the wrong order."], "caution": "Some of these results are doubtful; see the notes after them.", "values": {"plasma_frequency_eV": 1.0, "rms_fermi_velocity_1e5_m_per_s": 1.52, "resistivity_times_mean_free_path_1e-16_ohm_m2": 80.5, "lowest_plasma_frequency_eV": 0.84, "highest_plasma_frequency_eV": 1.13, "resistivity_times_mean_free_path_along_best_axis_1e-16_ohm_m2": 70.3, "resistivity_times_mean_free_path_along_worst_axis_1e-16_ohm_m2": 105}, "structure": {"cell": {"a": 10.017, "b": 3.848, "c": 7.539, "beta": 123.82}, "sites": [["Ca", "4c", 0.1674, 0, 0.7599], ["Fe", "2a", 0, 0.2166, 0], ["Fe", "4c", 0.1351, 0.4874, 0.4065], ["B", "2b", 0, 0.4915, 0.5], ["B", "4c", 0.0282, 0.7186, 0.1241], ["B", "4c", 0.1433, 0.0053, 0.3241]], "relaxed_in": "r²SCAN", "starting_structure": "a calculated one from the Alexandria database"}, "ground_state": {"method": "r²SCAN", "program": "dft", "energy_above_hull_meV_per_atom": 130, "magnetic_order": "antiferromagnetic"}, "notes_on_the_results": {"notes": ["The plasma frequency is 1.13 eV along a, 1.01 along b and 0.84 normal to the ab plane, with a root mean square of 1.00. On their own k-mesh, these sums have 0.20 states per eV and atom at the Fermi level.", "The resistivity times λ is 70.3 × 10⁻¹⁶ Ω m² along a, 73.7 along b and 105 normal to the ab plane, with a harmonic mean of 80.5.", "In this method it has few carriers, whose number rests on a slight overlap of the bands, so these figures are only rough."]}, "run_times": {"this_property": ["r²SCAN single point with band energies, 7 runs (20 atoms, 384 k-points, spin-polarised): from 1.8 min (bands at 166 k-points) to 3.0 min (bands at 320 k-points) on 16 vCPUs (AMD EPYC), summing to 17 min.", "BoltzTraP2, band interpolation and Boltzmann transport, 3 runs (20 atoms, 12 bands): from 3 s (166 irreducible k-points) to 8 s (1,298 irreducible k-points) on 4 vCPUs (AMD EPYC), summing to 14 s.", "Together these used 4.4 vCPU-hours."]}}